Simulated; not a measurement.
{"formula": "CsLiCuP", "space_group": "R3m", "property": "relaxed structure and formation energy", "method": {"name": "r²SCAN", "program": "dft", "known_error": "On compounds other than oxides and halides in our tests, it missed measured formation enthalpies by 0.06 eV per atom and volumes by 1.6% on average. Its competing phases and elements may have used any of our builds. Put on one zero, their energies agreed within 0.13 meV per atom in nine of ten, but about one magnetic run in fifty ended in another state."}, "notes": ["A learned potential took the relaxation's first steps, and DFT finished it. No distortion of lower symmetry was looked for, except any that an order of spins or orbitals brings, so the crystal may be unstable against one.", "The hull is built from a list of measured and predicted phases of these elements, in the same method. Most of those were relaxed by a learned potential and then loosely by DFT, which in a few left the potential's cell as it was.", "In our tests the cohesive energies of 22 transition metals missed by 0.4 eV per atom on average, and a compound carries its elements' errors in proportion.", "The formation energy is relative to bcc Cs, bcc Li, fcc Cu and black P (measured enthalpies usually start from red P or else from white P, which lies higher).", "Our list of phases has no other structure of this formula, so none was compared."], "caution": "Some of these results are doubtful; see the notes after them.", "values": {"formation_energy_eV_per_atom": -0.458, "energy_above_hull_meV_per_atom": 64, "cohesive_energy_eV_per_atom": 2.84, "band_gap_eV": 0.0, "states_at_fermi_level_per_eV_per_atom": 0.05, "unenhanced_sommerfeld_coefficient_mJ_per_K2_per_mol_of_atoms": 0.12, "density_g_per_cm3": 4.16, "volume_Å3_per_atom": 23.4, "magnetic_order": "none", "dimensions_of_bonding": 3, "is_polar": true, "nearest_neighbours_Å": {"Cu–P": 2.4, "Li–P": 2.44, "Cs–Li": 3.3}, "neighbours": {"Cs": "4 Li (1 at 3.30 and 3 at 3.81 Å), 4 Cu (1 at 3.46 and 3 at 3.69 Å), 6 P (3 at 3.75 and 3 at 4.15 Å) and 6 Cs at 4.15 Å", "Li": "3 P at 2.44 Å, 3 Cu at 2.45 Å and 4 Cs (1 at 3.30 and 3 at 3.81 Å)", "Cu": "3 P at 2.40 Å, 3 Li at 2.45 Å and 4 Cs (1 at 3.46 and 3 at 3.69 Å)", "P": "3 Cu at 2.40 Å, 3 Li at 2.44 Å and 6 Cs (3 at 3.75 and 3 at 4.15 Å) [PCu₃Li₃Cs₆ icosahedron]"}, "lowest_mixture_of_other_formulas": [{"formula": "Cs3Cu3P2", "space_group": "R-3m", "share_of_atoms": 0.667, "formation_energy_eV_per_atom": -0.385, "structure_is_by_analogy": true}, {"formula": "Li3P", "space_group": "P6_3/mmc", "share_of_atoms": 0.333, "formation_energy_eV_per_atom": -0.799, "structure_is_from": "the Materials Project"}], "energy_above_that_mixture_meV_per_atom": 64}, "structure": {"cell": {"a": 4.153, "c": 18.799}, "sites": [["Cs", "3a", 0, 0, 0], ["Li", "3a", 0, 0, 0.1757], ["Cu", "3a", 0, 0, 0.816], ["P", "3a", 0, 0, 0.4864]], "relaxed_in": "r²SCAN", "before_relaxation": {"source": "a calculated one from the Alexandria database", "space_group": "R3m", "cell": {"a": 4.188, "c": 18.962}, "sites": [["Cs", "3a", 0, 0, 0], ["Li", "3a", 0, 0, 0.1757], ["Cu", "3a", 0, 0, 0.8151], ["P", "3a", 0, 0, 0.485]]}}, "notes_on_the_results": {"notes": ["The states at the Fermi level are averaged over about 0.1 eV. Its bands overlap so little that this average may be what gives it most of them, so they and the Sommerfeld coefficient are only rough.", "Through its 3 P, Li shares edges with 3 Cu, and corners with 6 Li (Li–P–Li 117°) and 3 Cu. Through its 3 P, Cu shares edges with 3 Li, and corners with 3 Li and 6 Cu (Cu–P–Cu 120°). That count leaves out Cs.", "No moments survive from a start with parallel spins.", "Any gap is under 0.05 eV, as the valence and conduction bands touch or nearly do.", "Its bands, in r²SCAN, touch or overlap only slightly, and that functional can close a real gap."]}, "run_times": {"relaxation_and_ground_state": ["The learned potential PET-MAD, first guess at the structure, which DFT may not use (4 atoms): 14 s on 4 vCPUs (AMD EPYC).", "r²SCAN single point, 3 runs (4 atoms): from 8 s (392 k-points, light settings) to 12 s (392 k-points, spin-polarised, light settings) on 4 vCPUs (Intel Xeon), summing to 29 s.", "r²SCAN relaxation (4 atoms, 500 k-points, 5 steps): 17 s on 4 vCPUs (Intel Xeon).", "r²SCAN relaxation (4 atoms, 2,560 k-points, 6 steps): 15 s on 16 vCPUs (Intel Xeon).", "r²SCAN single point with band energies, 3 runs (4 atoms, 500 k-points): from 7 s (bands at 8 k-points) to 13 s (bands at 264 k-points) on 4 vCPUs (Intel Xeon), summing to 29 s.", "r²SCAN single point with band energies (4 atoms, 500 k-points, bands at 836 k-points): 11 s on 16 vCPUs (Intel Xeon).", "Together these used 13 vCPU-minutes."]}}